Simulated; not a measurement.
{"material": "amorphous B₀.₉Hf₀.₁O₁.₅₅ on GaN", "family": "amorphous insulators on GaN and silicon carbide", "design": {"channel": "GaN", "host": "B", "guest": "Hf", "share": 0.1, "nitrogen": 0}, "what": "one periodic stack of amorphous B₀.₉Hf₀.₁O₁.₅₅ and GaN(0001), with two interfaces", "formula": "Ga120Hf5B46H18N120O88", "method": "Quenched from the melt with the learned potential PET-MAD, and partly relaxed in r²SCAN with the channel's inner planes held. The barriers use this stack's line-up, HSE06 edges for the channel, and dielectric-dependent PBE0 edges for the vibrating glass. The channel is two mirrored halves, whose backs are capped with hydrogen and face each other across a gap.", "check_against_measurements": {"summary": "Barriers for holes were compared with 18 photoemission values from three groups, mostly of simple oxides on GaN. A change of insulator within one group's values was 0.63 eV off, against 1.03 eV for predicting no change, but among the metal oxides alone it was hardly better than predicting no change. Barriers for electrons failed the same check (1.6 eV off, no better than no change), and oxynitrides, the interface's own dipole and the other properties are unchecked.", "properties": {"barrier for holes": {"bar": "missed, with an error in a change of 0.63 eV, where 0.5 was allowed and predicting no change gives 1.03", "least_change_taken_as_resolved": "0.65 eV"}}, "failed": {"barrier for electrons": "an error in a change of 1.63 eV, against a bar of 0.50 and 1.60 for predicting no change"}}, "caveats": ["The hybrid's gaps of these glasses can miss those of real films by about 2 eV either way. Silica's is 9.9 eV against a measured 8.9 (Afanas'ev and Stesmans, 2000), and MgO's barriers on GaN are 2.3 eV for holes and 0.1 for electrons, against a measured 1.2 and 2.8 (Supardan and colleagues, 2019)."], "caution": "Some of these results are doubtful; see the notes after them.", "quench_ps": 13.8, "barriers_ev": {"electrons": 3.982, "holes": 2.333}, "r2scan_gap_at_one_k_point_ev": 2.336, "largest_force_left_ev_angstrom": 0.461, "structure_from_learned_potential": {"lattice_angstrom": [[9.567, 5.524, 0.0], [-9.567, 5.524, 0.0], [0.0, 0.0, 49.442]], "sites_fractional": [["Ga", 0.9973, 0.4939, 0.5665], ["Ga", 0.1692, 0.8276, 0.5664], ["Ga", 0.0034, 0.9959, 0.5675], ["Ga", 0.1708, 0.3335, 0.569], ["Ga", 0.331, 0.6607, 0.5685], ["Ga", 0.3348, 0.1711, 0.5693], ["Ga", 0.4962, 0.4977, 0.5638], ["Ga", 0.6655, 0.8303, 0.5678], ["Ga", 0.4941, 0.9938, 0.5643], ["Ga", 0.665, 0.3307, 0.5677], ["Ga", 0.8296, 0.6605, 0.5682], ["Ga", 0.8292, 0.1622, 0.5661], ["N", 0.164, 0.659, 0.5538], ["N", 0.3305, 0.0023, 0.5547], ["N", 0.1671, 0.1655, 0.5551], ["N", 0.3298, 0.4983, 0.553], ["N", 0.4976, 0.8289, 0.5547], ["N", 0.5009, 0.3321, 0.554], ["N", 0.6662, 0.6655, 0.5536], ["N", 0.834, 0.9969, 0.5553], ["N", 0.6638, 0.1626, 0.5533], ["N", 0.83, 0.495, 0.5544], ["N", 0.9999, 0.8253, 0.5549], ["N", 0.9997, 0.3257, 0.5552], ["Ga", 0.1665, 0.6653, 0.5149], ["Ga", 0.3323, 0.0011, 0.5149], ["Ga", 0.1672, 0.1672, 0.5156], ["Ga", 0.332, 0.4999, 0.5145], ["Ga", 0.4995, 0.8316, 0.515], ["Ga", 0.5001, 0.3325, 0.5148], ["Ga", 0.6672, 0.6669, 0.5147], ["Ga", 0.8336, 0.9994, 0.5153], ["Ga", 0.6667, 0.1669, 0.5143], ["Ga", 0.8326, 0.4995, 0.5151], ["Ga", 0.9998, 0.8317, 0.5153], ["Ga", 0.0009, 0.3324, 0.5153], ["N", 0.0, 0.5, 0.502], ["N", 0.1667, 0.8333, 0.502], ["N", 0.0, 0.0, 0.502], ["N", 0.1667, 0.3333, 0.502], ["N", 0.3333, 0.6667, 0.502], ["N", 0.3333, 0.1667, 0.502], ["N", 0.5, 0.5, 0.502], ["N", 0.6667, 0.8333, 0.502], ["N", 0.5, 0.0, 0.502], ["N", 0.6667, 0.3333, 0.502], ["N", 0.8333, 0.6667, 0.502], ["N", 0.8333, 0.1667, 0.502], ["Ga", 0.0, 0.5, 0.4624], ["Ga", 0.1667, 0.8333, 0.4624], ["Ga", 0.0, 0.0, 0.4624], ["Ga", 0.1667, 0.3333, 0.4624], ["Ga", 0.3333, 0.6667, 0.4624], ["Ga", 0.3333, 0.1667, 0.4624], ["Ga", 0.5, 0.5, 0.4624], ["Ga", 0.6667, 0.8333, 0.4624], ["Ga", 0.5, 0.0, 0.4624], ["Ga", 0.6667, 0.3333, 0.4624], ["Ga", 0.8333, 0.6667, 0.4624], ["Ga", 0.8333, 0.1667, 0.4624], ["N", 0.1667, 0.6667, 0.4495], ["N", 0.3333, 1.0, 0.4495], ["N", 0.1667, 0.1667, 0.4495], ["N", 0.3333, 0.5, 0.4495], ["N", 0.5, 0.8333, 0.4495], ["N", 0.5, 0.3333, 0.4495], ["N", 0.6667, 0.6667, 0.4495], ["N", 0.8333, 1.0, 0.4495], ["N", 0.6667, 0.1667, 0.4495], ["N", 0.8333, 0.5, 0.4495], ["N", 0.0, 0.8333, 0.4495], ["N", 1.0, 0.3333, 0.4495], ["Ga", 0.1667, 0.6667, 0.4099], ["Ga", 0.3333, 1.0, 0.4099], ["Ga", 0.1667, 0.1667, 0.4099], ["Ga", 0.3333, 0.5, 0.4099], ["Ga", 0.5, 0.8333, 0.4099], ["Ga", 0.5, 0.3333, 0.4099], ["Ga", 0.6667, 0.6667, 0.4099], ["Ga", 0.8333, 1.0, 0.4099], ["Ga", 0.6667, 0.1667, 0.4099], ["Ga", 0.8333, 0.5, 0.4099], ["Ga", 0.0, 0.8333, 0.4099], ["Ga", 1.0, 0.3333, 0.4099], ["N", 0.0, 0.5, 0.397], ["N", 0.1667, 0.8333, 0.397], ["N", 0.0, 0.0, 0.397], ["N", 0.1667, 0.3333, 0.397], ["N", 0.3333, 0.6667, 0.397], ["N", 0.3333, 0.1667, 0.397], ["N", 0.5, 0.5, 0.397], ["N", 0.6667, 0.8333, 0.397], ["N", 0.5, 0.0, 0.397], ["N", 0.6667, 0.3333, 0.397], ["N", 0.8333, 0.6667, 0.397], ["N", 0.8333, 0.1667, 0.397], ["Ga", 0.0, 0.5, 0.3574], ["Ga", 0.1667, 0.8333, 0.3574], ["Ga", 0.0, 0.0, 0.3574], ["Ga", 0.1667, 0.3333, 0.3574], ["Ga", 0.3333, 0.6667, 0.3574], ["Ga", 0.3333, 0.1667, 0.3574], ["Ga", 0.5, 0.5, 0.3574], ["Ga", 0.6667, 0.8333, 0.3574], ["Ga", 0.5, 0.0, 0.3574], ["Ga", 0.6667, 0.3333, 0.3574], ["Ga", 0.8333, 0.6667, 0.3574], ["Ga", 0.8333, 0.1667, 0.3574], ["N", 0.1667, 0.6667, 0.3444], ["N", 0.3333, 1.0, 0.3444], ["N", 0.1667, 0.1667, 0.3444], ["N", 0.3333, 0.5, 0.3444], ["N", 0.5, 0.8333, 0.3444], ["N", 0.5, 0.3333, 0.3444], ["N", 0.6667, 0.6667, 0.3444], ["N", 0.8333, 1.0, 0.3444], ["N", 0.6667, 0.1667, 0.3444], ["N", 0.8333, 0.5, 0.3444], ["N", 0.0, 0.8333, 0.3444], ["N", 1.0, 0.3333, 0.3444], ["H", 0.3333, 1.0, 0.3238], ["H", 0.1667, 0.1667, 0.3238], ["H", 0.3333, 0.5, 0.3238], ["H", 0.5, 0.8333, 0.3238], ["H", 0.6667, 0.6667, 0.3238], ["H", 0.6667, 0.1667, 0.3238], ["H", 0.8333, 0.5, 0.3238], ["H", 0.0, 0.8333, 0.3238], ["H", 1.0, 0.3333, 0.3238], ["Ga", 0.9997, 0.5088, 0.9974], ["Ga", 0.1675, 0.836, 0.003], ["Ga", 0.0036, 0.0092, 1.0], ["Ga", 0.1706, 0.3318, 0.0009], ["Ga", 0.3341, 0.6659, 0.0034], ["Ga", 0.3357, 0.1612, 0.0001], ["Ga", 0.4959, 0.4969, 0.0009], ["Ga", 0.669, 0.8325, 0.0022], ["Ga", 0.5018, 0.9922, 0.9997], ["Ga", 0.669, 0.33, 0.9991], ["Ga", 0.8309, 0.6696, 0.0008], ["Ga", 0.8295, 0.1646, 0.9998], ["N", 0.1644, 0.6667, 0.0137], ["N", 0.3395, 0.9982, 0.0138], ["N", 0.1723, 0.1679, 0.0139], ["N", 0.3302, 0.4974, 0.0143], ["N", 0.5036, 0.831, 0.0146], ["N", 0.5014, 0.3309, 0.012], ["N", 0.6617, 0.6626, 0.0138], ["N", 0.8351, 0.0022, 0.0135], ["N", 0.663, 0.1613, 0.0135], ["N", 0.8334, 0.5031, 0.0124], ["N", 0.9992, 0.8387, 0.013], ["N", 0.0008, 0.3367, 0.0098], ["Ga", 0.1654, 0.6659, 0.0529], ["Ga", 0.3352, 0.0004, 0.0529], ["Ga", 0.1676, 0.1665, 0.0529], ["Ga", 0.3331, 0.4993, 0.0533], ["Ga", 0.501, 0.8341, 0.0534], ["Ga", 0.5006, 0.3326, 0.0519], ["Ga", 0.6658, 0.6658, 0.0529], ["Ga", 0.834, 0.0008, 0.0527], ["Ga", 0.6656, 0.1657, 0.0524], ["Ga", 0.8335, 0.5002, 0.0519], ["Ga", 0.9995, 0.8344, 0.0526], ["Ga", 1.0, 0.3343, 0.0514], ["N", 0.0, 0.5, 0.0655], ["N", 0.1667, 0.8333, 0.0655], ["N", 0.0, 0.0, 0.0655], ["N", 0.1667, 0.3333, 0.0655], ["N", 0.3333, 0.6667, 0.0655], ["N", 0.3333, 0.1667, 0.0655], ["N", 0.5, 0.5, 0.0655], ["N", 0.6667, 0.8333, 0.0655], ["N", 0.5, 0.0, 0.0655], ["N", 0.6667, 0.3333, 0.0655], ["N", 0.8333, 0.6667, 0.0655], ["N", 0.8333, 0.1667, 0.0655], ["Ga", 0.0, 0.5, 0.1051], ["Ga", 0.1667, 0.8333, 0.1051], ["Ga", 0.0, 0.0, 0.1051], ["Ga", 0.1667, 0.3333, 0.1051], ["Ga", 0.3333, 0.6667, 0.1051], ["Ga", 0.3333, 0.1667, 0.1051], ["Ga", 0.5, 0.5, 0.1051], ["Ga", 0.6667, 0.8333, 0.1051], ["Ga", 0.5, 0.0, 0.1051], ["Ga", 0.6667, 0.3333, 0.1051], ["Ga", 0.8333, 0.6667, 0.1051], ["Ga", 0.8333, 0.1667, 0.1051], ["N", 0.1667, 0.6667, 0.118], ["N", 0.3333, 1.0, 0.118], ["N", 0.1667, 0.1667, 0.118], ["N", 0.3333, 0.5, 0.118], ["N", 0.5, 0.8333, 0.118], ["N", 0.5, 0.3333, 0.118], ["N", 0.6667, 0.6667, 0.118], ["N", 0.8333, 1.0, 0.118], ["N", 0.6667, 0.1667, 0.118], ["N", 0.8333, 0.5, 0.118], ["N", 0.0, 0.8333, 0.118], ["N", 1.0, 0.3333, 0.118], ["Ga", 0.1667, 0.6667, 0.1576], ["Ga", 0.3333, 1.0, 0.1576], ["Ga", 0.1667, 0.1667, 0.1576], ["Ga", 0.3333, 0.5, 0.1576], ["Ga", 0.5, 0.8333, 0.1576], ["Ga", 0.5, 0.3333, 0.1576], ["Ga", 0.6667, 0.6667, 0.1576], ["Ga", 0.8333, 1.0, 0.1576], ["Ga", 0.6667, 0.1667, 0.1576], ["Ga", 0.8333, 0.5, 0.1576], ["Ga", 0.0, 0.8333, 0.1576], ["Ga", 1.0, 0.3333, 0.1576], ["N", 0.0, 0.5, 0.1705], ["N", 0.1667, 0.8333, 0.1705], ["N", 0.0, 0.0, 0.1705], ["N", 0.1667, 0.3333, 0.1705], ["N", 0.3333, 0.6667, 0.1705], ["N", 0.3333, 0.1667, 0.1705], ["N", 0.5, 0.5, 0.1705], ["N", 0.6667, 0.8333, 0.1705], ["N", 0.5, 0.0, 0.1705], ["N", 0.6667, 0.3333, 0.1705], ["N", 0.8333, 0.6667, 0.1705], ["N", 0.8333, 0.1667, 0.1705], ["Ga", 0.0, 0.5, 0.2101], ["Ga", 0.1667, 0.8333, 0.2101], ["Ga", 0.0, 0.0, 0.2101], ["Ga", 0.1667, 0.3333, 0.2101], ["Ga", 0.3333, 0.6667, 0.2101], ["Ga", 0.3333, 0.1667, 0.2101], ["Ga", 0.5, 0.5, 0.2101], ["Ga", 0.6667, 0.8333, 0.2101], ["Ga", 0.5, 0.0, 0.2101], ["Ga", 0.6667, 0.3333, 0.2101], ["Ga", 0.8333, 0.6667, 0.2101], ["Ga", 0.8333, 0.1667, 0.2101], ["N", 0.1667, 0.6667, 0.2231], ["N", 0.3333, 1.0, 0.2231], ["N", 0.1667, 0.1667, 0.2231], ["N", 0.3333, 0.5, 0.2231], ["N", 0.5, 0.8333, 0.2231], ["N", 0.5, 0.3333, 0.2231], ["N", 0.6667, 0.6667, 0.2231], ["N", 0.8333, 1.0, 0.2231], ["N", 0.6667, 0.1667, 0.2231], ["N", 0.8333, 0.5, 0.2231], ["N", 0.0, 0.8333, 0.2231], ["N", 1.0, 0.3333, 0.2231], ["H", 0.3333, 1.0, 0.2437], ["H", 0.1667, 0.1667, 0.2437], ["H", 0.3333, 0.5, 0.2437], ["H", 0.5, 0.8333, 0.2437], ["H", 0.6667, 0.6667, 0.2437], ["H", 0.6667, 0.1667, 0.2437], ["H", 0.8333, 0.5, 0.2437], ["H", 0.0, 0.8333, 0.2437], ["H", 1.0, 0.3333, 0.2437], ["B", 0.3392, 0.5447, 0.7243], ["O", 0.6904, 0.525, 0.817], ["O", 0.1775, 0.8673, 0.9661], ["O", 0.935, 0.4364, 0.6495], ["Hf", 0.6829, 0.9121, 0.8212], ["B", 0.7989, 0.909, 0.7129], ["O", 0.6883, 0.6457, 0.8566], ["O", 0.9092, 0.3487, 0.7948], ["B", 0.9694, 0.1192, 0.7955], ["O", 0.3026, 0.1994, 0.8889], ["B", 0.3899, 0.1464, 0.8852], ["O", 0.2374, 0.9669, 0.9245], ["B", 0.252, 0.9978, 0.9509], ["O", 0.7486, 0.7677, 0.9246], ["O", 0.0484, 0.4228, 0.7552], ["O", 0.8909, 0.3472, 0.9363], ["O", 0.7863, 0.5163, 0.7518], ["O", 0.7469, 0.1316, 0.6038], ["O", 0.1933, 0.4491, 0.6644], ["O", 0.1389, 0.1655, 0.9234], ["B", 0.7322, 0.3754, 0.7505], ["B", 0.704, 0.5511, 0.8722], ["B", 0.1689, 0.4682, 0.7422], ["B", 0.7597, 0.2559, 0.9489], ["Hf", 0.0901, 0.5373, 0.6767], ["O", 0.757, 0.0975, 0.6502], ["O", 0.9445, 0.1813, 0.6821], ["O", 0.5025, 0.8873, 0.8111], ["O", 0.5394, 0.8702, 0.91], ["O", 0.0399, 0.2426, 0.7817], ["O", 0.315, 0.1232, 0.9635], ["O", 0.8197, 0.7047, 0.9649], ["O", 0.6674, 0.8162, 0.6046], ["O", 0.9333, 0.4452, 0.7039], ["O", 0.2563, 0.8159, 0.5989], ["B", 0.3067, 0.8542, 0.6655], ["O", 0.6773, 0.7341, 0.8143], ["O", 0.6991, 0.8404, 0.9643], ["B", 0.7025, 0.4287, 0.8329], ["O", 0.3624, 0.3684, 0.9237], ["B", 0.071, 0.976, 0.7915], ["O", 0.7525, 0.221, 0.6879], ["O", 0.6573, 0.5849, 0.7238], ["O", 0.8131, 0.0588, 0.9024], ["O", 0.325, 0.6472, 0.6056], ["O", 0.8939, 0.7456, 0.7362], ["B", 0.255, 0.7053, 0.6178], ["O", 0.955, 0.7662, 0.9125], ["O", 0.4995, 0.0134, 0.6044], ["O", 0.3484, 0.836, 0.6389], ["O", 0.2162, 0.3592, 0.6051], ["B", 0.8158, 0.7062, 0.9108], ["O", 0.83, 0.0542, 0.7991], ["O", 0.7365, 0.9872, 0.8573], ["O", 0.332, 0.6744, 0.9669], ["O", 0.0917, 0.7743, 0.7626], ["O", 0.2968, 0.4805, 0.7497], ["B", 0.3681, 0.8572, 0.8127], ["O", 0.923, 0.0938, 0.6182], ["O", 0.0242, 0.9649, 0.603], ["O", 0.4883, 0.9265, 0.9628], ["O", 0.6933, 0.4334, 0.8606], ["B", 0.8065, 0.3304, 0.7062], ["O", 0.7058, 0.7189, 0.6602], ["O", 0.2844, 0.8137, 0.79], ["O", 0.6731, 0.8098, 0.7229], ["Hf", 0.6977, 0.9851, 0.9346], ["O", 0.2686, 0.1126, 0.6954], ["B", 0.3534, 0.3955, 0.9501], ["B", 0.2686, 0.2443, 0.9115], ["B", 0.0017, 0.4984, 0.6263], ["O", 0.7366, 0.5798, 0.8985], ["B", 0.3495, 0.9304, 0.6168], ["O", 0.3201, 0.7839, 0.9284], ["O", 0.716, 0.3051, 0.7273], ["O", 0.4622, 0.6104, 0.7122], ["B", 0.7408, 0.0585, 0.8799], ["B", 0.3383, 0.0979, 0.6738], ["O", 0.6613, 0.1258, 0.8797], ["B", 0.6232, 0.1451, 0.6062], ["B", 0.2888, 0.4095, 0.6643], ["O", 0.6992, 0.318, 0.9639], ["O", 0.3581, 0.0509, 0.8649], ["O", 0.2073, 0.5303, 0.7162], ["O", 0.3628, 0.2279, 0.605], ["B", 0.684, 0.6349, 0.8287], ["O", 0.5091, 0.1952, 0.9005], ["O", 0.8636, 0.0433, 0.7225], ["Hf", 0.1047, 0.7518, 0.93], ["B", 0.7782, 0.3309, 0.7965], ["B", 0.1811, 0.8414, 0.784], ["O", 0.9577, 0.4486, 0.6016], ["O", 0.0136, 0.5684, 0.961], ["B", 0.2246, 0.2083, 0.6969], ["B", 0.7564, 0.765, 0.9522], ["B", 0.6019, 0.6687, 0.7192], ["O", 0.288, 0.0071, 0.6228], ["O", 0.3821, 0.4484, 0.6428], ["B", 0.6137, 0.1642, 0.9016], ["O", 0.8644, 0.8879, 0.6914], ["B", 0.117, 0.1776, 0.9499], ["B", 0.9941, 0.8109, 0.7555], ["O", 0.2214, 0.7436, 0.6804], ["O", 0.1061, 0.1698, 0.7121], ["B", 0.8203, 0.1705, 0.6736], ["O", 0.3638, 0.9894, 0.6739], ["O", 0.1282, 0.6225, 0.6321], ["O", 0.6948, 0.304, 0.7746], ["O", 0.3104, 0.8619, 0.8367], ["B", 0.9959, 0.3352, 0.7772], ["O", 0.9225, 0.9149, 0.6461], ["O", 0.7862, 0.6306, 0.6042], ["O", 0.3467, 0.8438, 0.8826], ["O", 0.4624, 0.4854, 0.9646], ["O", 0.1661, 0.9379, 0.7991], ["B", 0.8116, 0.1045, 0.6255], ["B", 0.3456, 0.4295, 0.6154], ["O", 0.4735, 0.5049, 0.6011], ["B", 0.9803, 0.4846, 0.9368], ["O", 0.3763, 0.1924, 0.6528], ["B", 0.7804, 0.615, 0.7365], ["B", 0.4068, 0.8369, 0.9058], ["O", 0.0502, 0.0671, 0.8062], ["B", 0.9558, 0.9882, 0.6226], ["O", 0.633, 0.2682, 0.6038], ["O", 0.0489, 0.5638, 0.9151], ["O", 0.732, 0.3344, 0.8221], ["Hf", 0.6461, 0.6529, 0.6223], ["B", 0.8267, 0.838, 0.6656], ["B", 0.3465, 0.1476, 0.6264], ["B", 0.9729, 0.1317, 0.7053], ["O", 0.014, 0.0769, 0.9648], ["O", 0.7806, 0.1421, 0.9637], ["O", 0.2131, 0.313, 0.9626], ["O", 0.6609, 0.1546, 0.9272], ["O", 0.3013, 0.3369, 0.6856], ["B", 0.385, 0.7958, 0.954], ["O", 0.9899, 0.9171, 0.7689], ["B", 0.3446, 0.9235, 0.8613]]}, "structure_after_r2scan": {"lattice_angstrom": [[9.567, 5.524, 0.0], [-9.567, 5.524, 0.0], [0.0, 0.0, 49.442]], "sites_fractional": [["Ga", 0.9989, 0.4953, 0.568], ["Ga", 0.171, 0.8309, 0.5666], ["Ga", 0.0051, 0.999, 0.5671], ["Ga", 0.176, 0.3386, 0.5701], ["Ga", 0.3336, 0.6645, 0.5687], ["Ga", 0.3374, 0.1746, 0.568], ["Ga", 0.5005, 0.502, 0.5639], ["Ga", 0.666, 0.8314, 0.5677], ["Ga", 0.4967, 0.9966, 0.5641], ["Ga", 0.6662, 0.3328, 0.5675], ["Ga", 0.8292, 0.6623, 0.5691], ["Ga", 0.8307, 0.1628, 0.5658], ["N", 0.1649, 0.6611, 0.5545], ["N", 0.3326, 0.0044, 0.5544], ["N", 0.1688, 0.1698, 0.5551], ["N", 0.3323, 0.5019, 0.5532], ["N", 0.4988, 0.8314, 0.5545], ["N", 0.5046, 0.3364, 0.5535], ["N", 0.6692, 0.6689, 0.5533], ["N", 0.8354, 0.9985, 0.5551], ["N", 0.6659, 0.1647, 0.5531], ["N", 0.8334, 0.4975, 0.5552], ["N", 0.0011, 0.8276, 0.5554], ["N", 0.0022, 0.3285, 0.556], ["Ga", 0.1664, 0.6653, 0.5152], ["Ga", 0.3326, 0.0012, 0.5147], ["Ga", 0.1672, 0.1681, 0.5156], ["Ga", 0.3322, 0.5002, 0.5147], ["Ga", 0.4996, 0.8318, 0.5149], ["Ga", 0.5009, 0.3335, 0.5146], ["Ga", 0.6678, 0.6674, 0.5146], ["Ga", 0.8335, 0.9994, 0.5152], ["Ga", 0.6669, 0.1672, 0.5142], ["Ga", 0.8333, 0.5001, 0.5156], ["Ga", 0.9996, 0.8316, 0.5155], ["Ga", 0.0015, 0.3331, 0.5157], ["N", 0.0, 0.5, 0.502], ["N", 0.1667, 0.8333, 0.502], ["N", 0.0, 0.0, 0.502], ["N", 0.1667, 0.3333, 0.502], ["N", 0.3333, 0.6667, 0.502], ["N", 0.3333, 0.1667, 0.502], ["N", 0.5, 0.5, 0.502], ["N", 0.6667, 0.8333, 0.502], ["N", 0.5, 0.0, 0.502], ["N", 0.6667, 0.3333, 0.502], ["N", 0.8333, 0.6667, 0.502], ["N", 0.8333, 0.1667, 0.502], ["Ga", 0.0, 0.5, 0.4624], ["Ga", 0.1667, 0.8333, 0.4624], ["Ga", 0.0, 0.0, 0.4624], ["Ga", 0.1667, 0.3333, 0.4624], ["Ga", 0.3333, 0.6667, 0.4624], ["Ga", 0.3333, 0.1667, 0.4624], ["Ga", 0.5, 0.5, 0.4624], ["Ga", 0.6667, 0.8333, 0.4624], ["Ga", 0.5, 0.0, 0.4624], ["Ga", 0.6667, 0.3333, 0.4624], ["Ga", 0.8333, 0.6667, 0.4624], ["Ga", 0.8333, 0.1667, 0.4624], ["N", 0.1667, 0.6667, 0.4495], ["N", 0.3333, 1.0, 0.4495], ["N", 0.1667, 0.1667, 0.4495], ["N", 0.3333, 0.5, 0.4495], ["N", 0.5, 0.8333, 0.4495], ["N", 0.5, 0.3333, 0.4495], ["N", 0.6667, 0.6667, 0.4495], ["N", 0.8333, 1.0, 0.4495], ["N", 0.6667, 0.1667, 0.4495], ["N", 0.8333, 0.5, 0.4495], ["N", 0.0, 0.8333, 0.4495], ["N", 1.0, 0.3333, 0.4495], ["Ga", 0.1667, 0.6667, 0.4099], ["Ga", 0.3333, 1.0, 0.4099], ["Ga", 0.1667, 0.1667, 0.4099], ["Ga", 0.3333, 0.5, 0.4099], ["Ga", 0.5, 0.8333, 0.4099], ["Ga", 0.5, 0.3333, 0.4099], ["Ga", 0.6667, 0.6667, 0.4099], ["Ga", 0.8333, 1.0, 0.4099], ["Ga", 0.6667, 0.1667, 0.4099], ["Ga", 0.8333, 0.5, 0.4099], ["Ga", 0.0, 0.8333, 0.4099], ["Ga", 1.0, 0.3333, 0.4099], ["N", 0.0, 0.5, 0.397], ["N", 0.1667, 0.8333, 0.397], ["N", 0.0, 0.0, 0.397], ["N", 0.1667, 0.3333, 0.397], ["N", 0.3333, 0.6667, 0.397], ["N", 0.3333, 0.1667, 0.397], ["N", 0.5, 0.5, 0.397], ["N", 0.6667, 0.8333, 0.397], ["N", 0.5, 0.0, 0.397], ["N", 0.6667, 0.3333, 0.397], ["N", 0.8333, 0.6667, 0.397], ["N", 0.8333, 0.1667, 0.397], ["Ga", 0.0, 0.5, 0.3574], ["Ga", 0.1667, 0.8333, 0.3574], ["Ga", 0.0, 0.0, 0.3574], ["Ga", 0.1667, 0.3333, 0.3574], ["Ga", 0.3333, 0.6667, 0.3574], ["Ga", 0.3333, 0.1667, 0.3574], ["Ga", 0.5, 0.5, 0.3574], ["Ga", 0.6667, 0.8333, 0.3574], ["Ga", 0.5, 0.0, 0.3574], ["Ga", 0.6667, 0.3333, 0.3574], ["Ga", 0.8333, 0.6667, 0.3574], ["Ga", 0.8333, 0.1667, 0.3574], ["N", 0.1667, 0.6667, 0.3444], ["N", 0.3333, 1.0, 0.3444], ["N", 0.1667, 0.1667, 0.3444], ["N", 0.3333, 0.5, 0.3444], ["N", 0.5, 0.8333, 0.3444], ["N", 0.5, 0.3333, 0.3444], ["N", 0.6667, 0.6667, 0.3444], ["N", 0.8333, 1.0, 0.3444], ["N", 0.6667, 0.1667, 0.3444], ["N", 0.8333, 0.5, 0.3444], ["N", 0.0, 0.8333, 0.3444], ["N", 1.0, 0.3333, 0.3444], ["H", 0.3333, 1.0, 0.3238], ["H", 0.1667, 0.1667, 0.3238], ["H", 0.3333, 0.5, 0.3238], ["H", 0.5, 0.8333, 0.3238], ["H", 0.6667, 0.6667, 0.3238], ["H", 0.6667, 0.1667, 0.3238], ["H", 0.8333, 0.5, 0.3238], ["H", 0.0, 0.8333, 0.3238], ["H", 1.0, 0.3333, 0.3238], ["Ga", 0.9985, 0.5095, 0.9969], ["Ga", 0.1658, 0.8362, 0.0027], ["Ga", 0.0028, 0.0097, 0.0001], ["Ga", 0.1695, 0.3319, 0.0008], ["Ga", 0.3325, 0.6657, 0.0028], ["Ga", 0.3346, 0.1613, 0.0], ["Ga", 0.4949, 0.497, 0.0006], ["Ga", 0.6667, 0.8333, 0.0029], ["Ga", 0.499, 0.9914, 0.9991], ["Ga", 0.6688, 0.3302, 0.9989], ["Ga", 0.8295, 0.6712, 0.0], ["Ga", 0.8278, 0.1636, 0.9991], ["N", 0.1632, 0.667, 0.0134], ["N", 0.3379, 0.9982, 0.0137], ["N", 0.1718, 0.1686, 0.014], ["N", 0.3295, 0.4979, 0.0141], ["N", 0.5008, 0.8311, 0.0146], ["N", 0.5011, 0.3312, 0.0118], ["N", 0.6607, 0.6629, 0.0137], ["N", 0.8347, 0.003, 0.0136], ["N", 0.6616, 0.1604, 0.0132], ["N", 0.8329, 0.5048, 0.012], ["N", 0.9979, 0.8387, 0.0129], ["N", 0.9995, 0.3368, 0.0095], ["Ga", 0.1653, 0.666, 0.0526], ["Ga", 0.3351, 0.0004, 0.0528], ["Ga", 0.1676, 0.1666, 0.0529], ["Ga", 0.333, 0.4995, 0.0531], ["Ga", 0.5003, 0.8341, 0.0533], ["Ga", 0.5005, 0.3326, 0.0518], ["Ga", 0.6658, 0.6657, 0.0529], ["Ga", 0.8342, 0.0012, 0.0527], ["Ga", 0.6653, 0.1654, 0.0522], ["Ga", 0.8334, 0.5007, 0.0517], ["Ga", 0.9991, 0.8343, 0.0525], ["Ga", 0.9996, 0.3343, 0.0513], ["N", 0.0, 0.5, 0.0655], ["N", 0.1667, 0.8333, 0.0655], ["N", 0.0, 0.0, 0.0655], ["N", 0.1667, 0.3333, 0.0655], ["N", 0.3333, 0.6667, 0.0655], ["N", 0.3333, 0.1667, 0.0655], ["N", 0.5, 0.5, 0.0655], ["N", 0.6667, 0.8333, 0.0655], ["N", 0.5, 0.0, 0.0655], ["N", 0.6667, 0.3333, 0.0655], ["N", 0.8333, 0.6667, 0.0655], ["N", 0.8333, 0.1667, 0.0655], ["Ga", 0.0, 0.5, 0.1051], ["Ga", 0.1667, 0.8333, 0.1051], ["Ga", 0.0, 0.0, 0.1051], ["Ga", 0.1667, 0.3333, 0.1051], ["Ga", 0.3333, 0.6667, 0.1051], ["Ga", 0.3333, 0.1667, 0.1051], ["Ga", 0.5, 0.5, 0.1051], ["Ga", 0.6667, 0.8333, 0.1051], ["Ga", 0.5, 0.0, 0.1051], ["Ga", 0.6667, 0.3333, 0.1051], ["Ga", 0.8333, 0.6667, 0.1051], ["Ga", 0.8333, 0.1667, 0.1051], ["N", 0.1667, 0.6667, 0.118], ["N", 0.3333, 1.0, 0.118], ["N", 0.1667, 0.1667, 0.118], ["N", 0.3333, 0.5, 0.118], ["N", 0.5, 0.8333, 0.118], ["N", 0.5, 0.3333, 0.118], ["N", 0.6667, 0.6667, 0.118], ["N", 0.8333, 1.0, 0.118], ["N", 0.6667, 0.1667, 0.118], ["N", 0.8333, 0.5, 0.118], ["N", 0.0, 0.8333, 0.118], ["N", 1.0, 0.3333, 0.118], ["Ga", 0.1667, 0.6667, 0.1576], ["Ga", 0.3333, 1.0, 0.1576], ["Ga", 0.1667, 0.1667, 0.1576], ["Ga", 0.3333, 0.5, 0.1576], ["Ga", 0.5, 0.8333, 0.1576], ["Ga", 0.5, 0.3333, 0.1576], ["Ga", 0.6667, 0.6667, 0.1576], ["Ga", 0.8333, 1.0, 0.1576], ["Ga", 0.6667, 0.1667, 0.1576], ["Ga", 0.8333, 0.5, 0.1576], ["Ga", 0.0, 0.8333, 0.1576], ["Ga", 1.0, 0.3333, 0.1576], ["N", 0.0, 0.5, 0.1705], ["N", 0.1667, 0.8333, 0.1705], ["N", 0.0, 0.0, 0.1705], ["N", 0.1667, 0.3333, 0.1705], ["N", 0.3333, 0.6667, 0.1705], ["N", 0.3333, 0.1667, 0.1705], ["N", 0.5, 0.5, 0.1705], ["N", 0.6667, 0.8333, 0.1705], ["N", 0.5, 0.0, 0.1705], ["N", 0.6667, 0.3333, 0.1705], ["N", 0.8333, 0.6667, 0.1705], ["N", 0.8333, 0.1667, 0.1705], ["Ga", 0.0, 0.5, 0.2101], ["Ga", 0.1667, 0.8333, 0.2101], ["Ga", 0.0, 0.0, 0.2101], ["Ga", 0.1667, 0.3333, 0.2101], ["Ga", 0.3333, 0.6667, 0.2101], ["Ga", 0.3333, 0.1667, 0.2101], ["Ga", 0.5, 0.5, 0.2101], ["Ga", 0.6667, 0.8333, 0.2101], ["Ga", 0.5, 0.0, 0.2101], ["Ga", 0.6667, 0.3333, 0.2101], ["Ga", 0.8333, 0.6667, 0.2101], ["Ga", 0.8333, 0.1667, 0.2101], ["N", 0.1667, 0.6667, 0.2231], ["N", 0.3333, 1.0, 0.2231], ["N", 0.1667, 0.1667, 0.2231], ["N", 0.3333, 0.5, 0.2231], ["N", 0.5, 0.8333, 0.2231], ["N", 0.5, 0.3333, 0.2231], ["N", 0.6667, 0.6667, 0.2231], ["N", 0.8333, 1.0, 0.2231], ["N", 0.6667, 0.1667, 0.2231], ["N", 0.8333, 0.5, 0.2231], ["N", 0.0, 0.8333, 0.2231], ["N", 1.0, 0.3333, 0.2231], ["H", 0.3333, 1.0, 0.2437], ["H", 0.1667, 0.1667, 0.2437], ["H", 0.3333, 0.5, 0.2437], ["H", 0.5, 0.8333, 0.2437], ["H", 0.6667, 0.6667, 0.2437], ["H", 0.6667, 0.1667, 0.2437], ["H", 0.8333, 0.5, 0.2437], ["H", 0.0, 0.8333, 0.2437], ["H", 1.0, 0.3333, 0.2437], ["B", 0.3683, 0.644, 0.73], ["O", 0.7172, 0.6135, 0.8115], ["O", 0.1726, 0.8675, 0.9659], ["O", 0.9611, 0.446, 0.6531], ["Hf", 0.7328, 0.0104, 0.8157], ["B", 0.8186, 0.9829, 0.7073], ["O", 0.7185, 0.7348, 0.8512], ["O", 0.935, 0.4526, 0.8009], ["B", 0.0365, 0.2433, 0.7974], ["O", 0.299, 0.203, 0.8884], ["B", 0.3927, 0.1579, 0.8848], ["O", 0.2354, 0.9694, 0.9243], ["B", 0.2492, 0.9984, 0.9508], ["O", 0.7661, 0.8135, 0.9257], ["O", 0.088, 0.5502, 0.7633], ["O", 0.8925, 0.3475, 0.9358], ["O", 0.812, 0.5935, 0.7534], ["O", 0.7525, 0.1297, 0.6037], ["O", 0.2633, 0.5361, 0.6708], ["O", 0.1365, 0.166, 0.9232], ["B", 0.7612, 0.4546, 0.7484], ["B", 0.7034, 0.6241, 0.8664], ["B", 0.2054, 0.589, 0.7496], ["B", 0.7617, 0.2564, 0.9488], ["Hf", 0.1221, 0.584, 0.6805], ["O", 0.7986, 0.1872, 0.649], ["O", 0.9946, 0.2917, 0.6812], ["O", 0.5513, 0.9886, 0.8061], ["O", 0.5318, 0.8803, 0.9084], ["O", 0.0995, 0.3812, 0.79], ["O", 0.3128, 0.1238, 0.9634], ["O", 0.82, 0.7167, 0.9642], ["O", 0.6642, 0.8215, 0.6044], ["O", 0.9586, 0.5177, 0.7052], ["O", 0.2571, 0.8273, 0.5999], ["B", 0.3188, 0.8923, 0.6652], ["O", 0.729, 0.8343, 0.8084], ["O", 0.6906, 0.845, 0.9654], ["B", 0.6988, 0.5023, 0.8274], ["O", 0.3593, 0.3709, 0.9234], ["B", 0.1248, 0.0838, 0.791], ["O", 0.7809, 0.3014, 0.6866], ["O", 0.6781, 0.6656, 0.7281], ["O", 0.8097, 0.0674, 0.9007], ["O", 0.3298, 0.6625, 0.6061], ["O", 0.9117, 0.8298, 0.7411], ["B", 0.2605, 0.7206, 0.6185], ["O", 0.9527, 0.7798, 0.9118], ["O", 0.5046, 0.0202, 0.6037], ["O", 0.3577, 0.8592, 0.6396], ["O", 0.2282, 0.3809, 0.6063], ["B", 0.8197, 0.7468, 0.909], ["O", 0.8957, 0.1632, 0.7984], ["O", 0.7733, 0.0555, 0.8531], ["O", 0.3291, 0.674, 0.9662], ["O", 0.1203, 0.8627, 0.7643], ["O", 0.3396, 0.6232, 0.7577], ["B", 0.4122, 0.933, 0.8102], ["O", 0.9281, 0.1007, 0.6245], ["O", 0.021, 0.9753, 0.603], ["O", 0.4789, 0.9268, 0.9621], ["O", 0.6715, 0.4997, 0.8545], ["B", 0.8251, 0.4074, 0.7048], ["O", 0.6816, 0.7297, 0.6651], ["O", 0.3223, 0.9038, 0.7887], ["O", 0.6979, 0.8896, 0.7198], ["Hf", 0.6934, 0.9857, 0.9327], ["O", 0.2974, 0.1607, 0.6953], ["B", 0.3508, 0.396, 0.95], ["B", 0.2656, 0.2469, 0.9112], ["B", 0.0194, 0.5058, 0.6285], ["O", 0.7252, 0.6415, 0.8933], ["B", 0.3567, 0.9462, 0.6166], ["O", 0.3117, 0.7816, 0.9277], ["O", 0.728, 0.3969, 0.7234], ["O", 0.4821, 0.6857, 0.7157], ["B", 0.7549, 0.0934, 0.8783], ["B", 0.3538, 0.1361, 0.6728], ["O", 0.6692, 0.1535, 0.8794], ["B", 0.6319, 0.1493, 0.6061], ["B", 0.3378, 0.4737, 0.6668], ["O", 0.7053, 0.3225, 0.964], ["O", 0.3702, 0.0678, 0.8639], ["O", 0.2294, 0.6075, 0.7211], ["O", 0.3695, 0.2436, 0.6024], ["B", 0.7207, 0.7282, 0.8233], ["O", 0.5082, 0.2061, 0.9012], ["O", 0.893, 0.117, 0.7158], ["Hf", 0.0969, 0.7555, 0.9296], ["B", 0.7988, 0.4105, 0.7953], ["B", 0.2208, 0.9357, 0.7838], ["O", 0.9738, 0.4543, 0.6041], ["O", 0.0115, 0.5702, 0.9603], ["B", 0.2608, 0.2632, 0.6957], ["B", 0.761, 0.785, 0.9531], ["B", 0.6248, 0.7481, 0.7208], ["O", 0.2992, 0.0275, 0.6216], ["O", 0.4087, 0.495, 0.6423], ["B", 0.6142, 0.1771, 0.9021], ["O", 0.8662, 0.9498, 0.6842], ["B", 0.1157, 0.1772, 0.9499], ["B", 0.0209, 0.8992, 0.7586], ["O", 0.2248, 0.7901, 0.6807], ["O", 0.1349, 0.2289, 0.707], ["B", 0.8739, 0.2912, 0.6688], ["O", 0.3838, 0.03, 0.6722], ["O", 0.1374, 0.6371, 0.6341], ["O", 0.7467, 0.3706, 0.7699], ["O", 0.3568, 0.8904, 0.8356], ["B", 0.0388, 0.4597, 0.785], ["O", 0.8777, 0.874, 0.6405], ["O", 0.7791, 0.6311, 0.6047], ["O", 0.3336, 0.8529, 0.8826], ["O", 0.4608, 0.485, 0.9643], ["O", 0.2188, 0.0423, 0.798], ["B", 0.8307, 0.1385, 0.6272], ["B", 0.3596, 0.4607, 0.6155], ["O", 0.4842, 0.5257, 0.6003], ["B", 0.9756, 0.4866, 0.9361], ["O", 0.3739, 0.2188, 0.6504], ["B", 0.8022, 0.6962, 0.7404], ["B", 0.397, 0.8428, 0.9051], ["O", 0.1263, 0.194, 0.8032], ["B", 0.9432, 0.9841, 0.6226], ["O", 0.6443, 0.2732, 0.6035], ["O", 0.035, 0.5671, 0.914], ["O", 0.7147, 0.3993, 0.8166], ["Hf", 0.6517, 0.6692, 0.6248], ["B", 0.8046, 0.8501, 0.6648], ["B", 0.3517, 0.1675, 0.6246], ["B", 0.0068, 0.2126, 0.7008], ["O", 0.014, 0.0748, 0.9646], ["O", 0.7803, 0.1414, 0.9628], ["O", 0.2111, 0.3127, 0.9625], ["O", 0.6573, 0.1574, 0.9273], ["O", 0.3525, 0.392, 0.6858], ["B", 0.3778, 0.7954, 0.9534], ["O", 0.0278, 0.0135, 0.771], ["B", 0.359, 0.9412, 0.8606]]}, "definitions": "The barrier for holes is the channel's valence edge less the insulator's, and that for electrons is the insulator's conduction edge less the channel's. By our own rule, the glass's valence edge passes over one filled level for every 20 anions, which in oxides usually puts it 0.2 to 0.7 eV under the highest, and with nitrogen can put it further. Its conduction edge passes over up to as many empty levels that are spread over fewer than ten atoms.", "notes_on_the_results": {"known_limit": "Against 12 measured cases on GaN and SiC, ten of this method's conduction edges were within about 0.8 eV, as often high as low. MgO's was about 3 eV too low, and that of an oxide of Al and Ti 1.5 eV too high. So a change in the barrier for electrons between insulators was no better than predicting none. "}, "run_times": ["r²SCAN and HSE06 on the channel's crystal (4 atoms): 11 s on 16 vCPUs (Intel Xeon).", "melt, quench and vibrations of the glass with PET-MAD, 6 runs (125 atoms): 3,006 to 3,530 s each on 4 vCPUs (AMD EPYC, Intel Xeon).", "r²SCAN relaxation of the glass in the DFT code, 6 runs (125 atoms): 363 to 659 s each on 16 vCPUs (AMD EPYC).", "levels of the glass in the DFT code, once with HSE06 and twice with dielectric-dependent PBE0, 6 runs (125 atoms): 236 to 703 s each on 16 vCPUs (AMD EPYC, Intel Xeon).", "melt and quench of the insulator on the channel with PET-MAD, 10 runs (307 atoms): 1,235 to 3,859 s each on 16 vCPUs (AMD EPYC).", "r²SCAN relaxation of the stack in the DFT code, 10 runs (397 atoms): 432 to 1,212 s each on 16 vCPUs (AMD EPYC, Intel Xeon)."]}